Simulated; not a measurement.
{"formula": "Rb2YZn3F12", "space_group": "R-3m", "property": "relaxed structure and formation energy", "method": {"name": "r²SCAN", "program": "dft", "known_error": "On oxides and halides in our tests, it missed measured formation enthalpies by 0.07 eV per atom and volumes by 1% on average. Its competing phases and elements may have used any of our builds. Put on one zero, their energies agreed within 0.13 meV per atom in nine of ten, but about one magnetic run in fifty ended in another state."}, "notes": ["A learned potential took the relaxation's first steps, and DFT finished it. No distortion of lower symmetry was looked for, except any that an order of spins or orbitals brings, so the crystal may be unstable against one.", "The hull is built from a list of measured and predicted phases of these elements, in the same method. Most of those were relaxed by a learned potential and then loosely by DFT, which in a few left the potential's cell as it was.", "In our tests the cohesive energies of 22 transition metals missed by 0.4 eV per atom on average, and a compound carries its elements' errors in proportion.", "The states at the Fermi level are averaged over about 0.1 eV.", "A label such as F1 counts that element's sites, in the structure's order.", "The formation energy is relative to bcc Rb, hcp Y (ferromagnetic in r²SCAN, unlike the real metal; the moments lower that metal by about 40 meV per Y atom), hcp Zn and F₂ molecules.", "Our list of phases has no other structure of this formula, so none was compared."], "caution": "Some of these results are doubtful; see the notes after them.", "structure": {"cell": {"a": 7.333, "c": 18.651}, "sites": [["Rb", "6c", 0, 0, 0.3865], ["Y", "3a", 0, 0, 0], ["Zn", "9d", 0.5, 0, 0.5], ["F", "18h", 0.1298, 0.8702, 0.1743], ["F", "18h", 0.149, 0.851, 0.9421]], "relaxed_in": "r²SCAN", "before_relaxation": {"source": "a calculated one from the Alexandria database", "space_group": "R-3m", "cell": {"a": 7.468, "c": 19.007}, "sites": [["Rb", "6c", 0, 0, 0.3831], ["Y", "3a", 0, 0, 0], ["Zn", "9d", 0.5, 0, 0.5], ["F", "18h", 0.1305, 0.8695, 0.1764], ["F", "18h", 0.1469, 0.8531, 0.9418]]}}, "values": {"formation_energy_eV_per_atom": -2.964, "energy_above_hull_meV_per_atom": 46, "cohesive_energy_eV_per_atom": 4.11, "band_gap_eV": 0.0, "states_at_fermi_level_per_eV_per_atom": 0.19, "unenhanced_sommerfeld_coefficient_mJ_per_K2_per_mol_of_atoms": 0.46, "density_g_per_cm3": 3.92, "volume_Å3_per_atom": 16.09, "magnetic_order": "none", "dimensions_of_bonding": 3, "is_polar": false, "nearest_neighbours_Å": {"Zn–F": 1.93, "Y–F": 2.18, "Rb–F": 3.13}, "neighbours": {"Rb": "15 F at 3.13 to 3.67 Å [3 more F at 4.29 Å]", "Y": "6 F at 2.18 Å [YF₆ octahedron, angles 82 to 98°]", "Zn": "6 F (4 at 1.93 and 2 at 2.04 Å) [ZnF₆ octahedron, angles 85 to 95°]", "F1": "2 Zn at 1.93 Å (143° apart) and 2 Rb at 3.25 and 3.43 Å", "F2": "1 Zn at 2.04 Å, 1 Y at 2.18 Å and 3 Rb (1 at 3.13 and 2 at 3.67 Å)"}, "shortest_distances_of_other_pairs_Å": {"Zn–Zn": 3.67, "Y–Zn": 3.76}, "lowest_mixture_of_other_formulas": [{"formula": "RbZn2F6", "space_group": "Pnma", "share_of_atoms": 0.5, "formation_energy_eV_per_atom": -2.456, "structure_is_by_analogy": true}, {"formula": "RbY3F10", "space_group": "P6_3mc", "share_of_atoms": 0.259, "formation_energy_eV_per_atom": -4.303}, {"formula": "RbZnF3", "space_group": "Pm-3m", "share_of_atoms": 0.185, "formation_energy_eV_per_atom": -2.817, "structure_is_by_analogy": true}, {"formula": "ZnF2", "space_group": "P4_2/mnm", "share_of_atoms": 0.056, "formation_energy_eV_per_atom": -2.591, "structure_is_from": "the Materials Project"}], "energy_above_that_mixture_meV_per_atom": 46}, "notes_on_the_results": {"notes": ["Through its 6 F, Y shares corners with 6 Zn. Through its 6 F, Zn shares corners with 2 Y and 4 Zn (Zn–F–Zn 143°). That count leaves out Rb.", "Weak moments appear on a coarse mesh of k-points, but the finest leaves only a net 0.22 μB in its cell of 18 atoms, which counts as a trace.", "Its Fermi level lies about 0.5 eV below a gap of about 5.3 eV, with 1 hole between them for every 18 atoms.", "By the formula's charges, its anions' p bands have holes, which r²SCAN tends to spread too far. A real crystal would probably trap those, on single anions or between two, and so have a gap."]}, "run_times": {"relaxation_and_ground_state": ["The learned potential PET-MAD, first guess at the structure, which DFT may not use (18 atoms): 14 s on 4 vCPUs (Intel Xeon).", "r²SCAN single point, 5 runs (18 atoms): from 11 s (98 k-points, light settings) to 29 s (98 k-points, spin-polarised, light settings) on 4 vCPUs (Intel Xeon), summing to 96 s.", "r²SCAN single point (18 atoms, 7×7×7 k-mesh, spin-polarised): 25 s on 16 vCPUs (Intel Xeon).", "r²SCAN relaxation (18 atoms, 5×5×5 k-mesh, spin-polarised, 7 steps): 13 s on 16 vCPUs (Intel Xeon).", "r²SCAN single point with band energies (18 atoms, 196 k-points, bands at 101 k-points): 13 s on 16 vCPUs (Intel Xeon).", "Together these used 21 vCPU-minutes."]}}